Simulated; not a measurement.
{"formula": "TiMnB3", "space_group": "Cmcm", "property": "magnetic moments under pressure", "method": {"name": "r²SCAN, from cells of slightly less and more volume with the shape and atoms relaxed, at 0 K", "program": "dft", "known_error": "In our tests of r²SCAN on three strongly magnetic metals, the net moment's fall with pressure was within 12% of the measured one in two of them, but three times too small in YFe₂, and in 29 crystals whose d ln m/d ln V was 1 or more, another meta-GGA found no magnetic order in half, and typically differed by a factor of two in the rest."}, "notes": ["The remaining notes are on the crystal's structure and ground state.", "r²SCAN can give a metal moments that are too large, or that the real one lacks, and can choose the wrong order."], "values": {"log_moment_slope_with_log_volume": 1.57, "hydrostatic_bulk_modulus_GPa": 238}, "structure": {"cell": {"a": 3.144, "b": 18.06, "c": 2.998}, "sites": [["Ti", "4c", 0, 0.073, 0.25], ["Mn", "4c", 0, 0.7944, 0.25], ["B", "4c", 0, 0.3782, 0.25], ["B", "4c", 0, 0.4755, 0.25], ["B", "4c", 0, 0.6739, 0.25]], "relaxed_in": "r²SCAN", "starting_structure": "a calculated one, made by putting other elements into a structure from the Materials Project or the Crystallography Open Database and relaxing it with the learned potential PET-OMat"}, "ground_state": {"method": "r²SCAN", "program": "dft", "energy_above_hull_meV_per_atom": 26, "magnetic_order": "antiferromagnetic"}, "notes_on_the_results": {"notes": ["With 2% less and more volume (steps of 0.02 in ln V), and the shape and atoms relaxed, in the same magnetic order, the pressure changes by +5.00 and −4.51 GPa, which is a bulk modulus of 238 GPa. Each 1% of volume changes a by 0.42%, b by 0.31% and c by 0.27%.", "The integral of the spin density's size, which is 0.57 μB per atom, changes by −3.01% when squeezed and by +3.28% when stretched, so d ln m/d ln V is 1.57."]}, "run_times": {"this_property": ["r²SCAN relaxation in a fixed cell, 6 runs (20 atoms, 528 k-points, spin-polarised): from 26 s (3 steps) to 47 s (4 steps) on 16 vCPUs (AMD EPYC), summing to 3.7 min."]}}